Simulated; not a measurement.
{"formula": "Dy5Mg24", "space_group": "I-43m", "property": "plasma frequency and Fermi velocity", "method": {"name": "r²SCAN", "program": "Our DFT code and BoltzTraP2 26.3.1", "known_error": "In our tests on 28 metals, its plasma frequencies missed the measured ones by 13% in the median and were mostly too high, most of all in the magnets Fe and FeSn, at 1.7 and 2.6 times the measured."}, "notes": ["BoltzTraP2 interpolated the bands from 220 irreducible k-points. The sums over the Fermi surface are at 300 K, without spin–orbit coupling. The plasma frequency is Drude's, unscreened. All electrons are taken to have one mean free path λ, which isn't calculated. Correlations that make electrons heavier are left out.", "The remaining notes are on the crystal's structure and ground state.", "Dy is calculated as trivalent, with its 4f electrons held in the core, so their moment and levels are left out. Its PAW file is pslibrary's, regenerated with an added f projector that was set by agreement with VASP."], "values": {"plasma_frequency_eV": 2.67, "rms_fermi_velocity_1e5_m_per_s": 3.28, "resistivity_times_mean_free_path_1e-16_ohm_m2": 26.3}, "structure": {"cell": {"a": 11.227}, "sites": [["Dy", "2a", 0, 0, 0], ["Dy", "8c", 0.187, 0.187, 0.187], ["Mg", "24g", 0.0901, 0.0901, 0.7188], ["Mg", "24g", 0.1435, 0.1435, 0.4677]], "relaxed_in": "r²SCAN", "starting_structure": "a calculated one from the Materials Project"}, "ground_state": {"method": "r²SCAN", "program": "our DFT code", "energy_above_hull_meV_per_atom": 8, "magnetic_order_without_4f_moments": "none"}, "notes_on_the_results": {"notes": ["On their own k-mesh, these sums have 0.62 states per eV and atom at the Fermi level."]}, "run_times": {"this_property": ["Our DFT code, r²SCAN single point with band energies, 9 runs (29 atoms, 4×4×4 k-mesh): from 11 s (bands at 10 k-points) to 2.5 min (bands at 320 k-points) on 16 vCPUs (AMD EPYC), summing to 12 min.", "BoltzTraP2, band interpolation and Boltzmann transport, 5 runs (29 atoms, 16 bands): from 3 s (10 irreducible k-points) to 7 s (220 irreducible k-points) on 4 vCPUs (AMD EPYC), summing to 20 s.", "Together these used 3.2 vCPU-hours."]}}